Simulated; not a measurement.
{"formula": "Ba4CaMg", "space_group": "P4/mmm", "property": "Bader charges", "method": {"name": "r²SCAN, with Bader's analysis of the density", "program": "our DFT code", "known_error": "In our tests on over 100 crystals, our DFT code's and VASP's mean charges of an element differed by 0.01 e in the median, and by about 0.3 e at most, in perchlorates, where our DFT code's match a calculation with all the electrons."}, "notes": ["Sites are numbered by element in the order of the structure's list, and are given only where an element's atoms differ by 0.05 e or more.", "A Bader charge is not an oxidation state: in a salt it's usually smaller, and in an alloy it also counts how the atoms share the space.", "Our own script averages the atoms' charges, and gives any maximum of the density on a bond between two like atoms of a non-metal or metalloid to those atoms.", "Electrons between the atoms, as in an electride, count as an atom's unless the density has a maximum there."], "caution": "The crystal's structure or ground state is in some doubt; see the notes after the results.", "structure": {"cell": {"a": 4.433, "c": 16.691}, "sites": [["Ba", "2g", 0, 0, 0.3739], ["Ba", "2h", 0.5, 0.5, 0.1678], ["Ca", "1a", 0, 0, 0], ["Mg", "1d", 0.5, 0.5, 0.5]], "relaxed_in": "r²SCAN", "starting_structure": "a calculated one from the Alexandria database"}, "values": {"mean_charges_e": {"Ba": 0.48, "Ca": -0.68, "Mg": -1.25}, "charges_of_unlike_sites_e": {"Ba1": 0.65, "Ba2": 0.31}, "mean_basin_volumes_Å3": {"Ba": 51.8, "Ca": 65.5, "Mg": 55.1}}, "ground_state": {"method": "r²SCAN", "program": "our DFT code", "energy_above_hull_meV_per_atom": 22, "magnetic_order": "antiferromagnetic"}, "notes_on_the_results": {"notes": ["The remaining notes are on the crystal's structure and ground state.", "DFT often gives a metal weak moments that the real one lacks, so this one's may not be real.", "In its magnetic order, a distortion shifts atoms by up to 0.02 Å, which is averaged out in the structure that is given."]}, "run_times": {"this_property": ["Our DFT code, r²SCAN single point with Bader charges, 2 runs (12 atoms, 128 k-points, spin-polarised): 2.7 to 10 min each on 16 vCPUs (AMD EPYC)."]}}